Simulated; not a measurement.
{"formula": "RbBiO2", "space_group": "C2/c", "property": "infrared spectrum", "method": {"name": "r²SCAN, from the harmonic vibrations at Γ and the Born charges", "program": "dft", "known_error": "In our tests of r²SCAN on 200 measured infrared and Raman lines of 41 crystals, half of the frequencies were within 1.6% and nine in ten within 7%, soft ones worst, but no intensity was compared with a measurement."}, "notes": ["By symmetry, the optical modes are 5Ag + 7Bg, seen in Raman spectra alone; and 4Au + 5Bu, seen in infrared spectra alone.", "Only a few kinds of bond are examined in naming a mode's motion, so it may also stretch others.", "The lines are at their harmonic, transverse frequencies. Stability away from Γ wasn't calculated. Intensities are areas, averaged over directions and for a mole of the formula as it's written. A relative one has the largest as 100, and is null where symmetry forbids the line. Brackets give the direction of the field that is absorbed. Only the main shares of the kinetic energy are given.", "The values leave out spin–orbit coupling."], "structure": {"cell": {"a": 8.089, "b": 8.503, "c": 5.982, "beta": 123.83}, "sites": [["Rb", "4e", 0, 0.1345, 0.25], ["Bi", "4e", 0, 0.5971, 0.25], ["O", "8f", 0.1818, 0.4403, 0.2149]], "relaxed_in": "r²SCAN", "starting_structure": "a calculated one from the Materials Project"}, "values": {"infrared_active_lines": 9, "strongest_line_cm-1": 225, "its_intensity_km_per_mol": 1084, "total_intensity_km_per_mol": 2192, "highest_polar_longitudinal_frequency_cm-1": 593, "lines": [{"frequency_cm-1": 59, "symmetry": "Bg", "relative_intensity": null, "raman_active": true, "kinetic_energy": "Bi 89%"}, {"frequency_cm-1": 80, "symmetry": "Bu (⊥ b)", "relative_intensity": 0, "raman_active": false, "kinetic_energy": "Rb 68%, Bi 28%"}, {"frequency_cm-1": 81, "symmetry": "Bg", "relative_intensity": null, "raman_active": true, "kinetic_energy": "Rb 94%"}, {"frequency_cm-1": 87, "symmetry": "Ag", "relative_intensity": null, "raman_active": true, "kinetic_energy": "Rb 98%"}, {"frequency_cm-1": 88, "symmetry": "Au (∥ b)", "relative_intensity": 2, "raman_active": false, "kinetic_energy": "Rb 74%, Bi 23%"}, {"frequency_cm-1": 103, "symmetry": "Bu (⊥ b)", "relative_intensity": 3, "raman_active": false, "kinetic_energy": "Rb 73%, Bi 25%"}, {"frequency_cm-1": 104, "symmetry": "Bg", "relative_intensity": null, "raman_active": true, "kinetic_energy": "Rb 96%"}, {"frequency_cm-1": 126, "symmetry": "Ag", "relative_intensity": null, "raman_active": true, "kinetic_energy": "Bi 87%"}, {"frequency_cm-1": 139, "symmetry": "Bg", "relative_intensity": null, "raman_active": true, "kinetic_energy": "Bi 87%"}, {"frequency_cm-1": 148, "symmetry": "Bu (⊥ b)", "relative_intensity": 16, "raman_active": false, "kinetic_energy": "O 92%"}, {"frequency_cm-1": 159, "symmetry": "Bg", "relative_intensity": null, "raman_active": true, "kinetic_energy": "O 83%"}, {"frequency_cm-1": 211, "symmetry": "Ag", "relative_intensity": null, "raman_active": true, "kinetic_energy": "O 91%"}, {"frequency_cm-1": 225, "symmetry": "Bu (⊥ b)", "relative_intensity": 100, "raman_active": false, "kinetic_energy": "O 91%", "motion": "stretches Bi–O"}, {"frequency_cm-1": 281, "symmetry": "Au (∥ b)", "relative_intensity": 6, "raman_active": false, "kinetic_energy": "O 95%"}, {"frequency_cm-1": 334, "symmetry": "Bg", "relative_intensity": null, "raman_active": true, "kinetic_energy": "O 96%", "motion": "stretches Bi–O"}, {"frequency_cm-1": 361, "symmetry": "Au (∥ b)", "relative_intensity": 2, "raman_active": false, "kinetic_energy": "O 99%", "motion": "stretches Bi–O"}, {"frequency_cm-1": 383, "symmetry": "Ag", "relative_intensity": null, "raman_active": true, "kinetic_energy": "O 100%", "motion": "stretches Bi–O"}, {"frequency_cm-1": 461, "symmetry": "Bu (⊥ b)", "relative_intensity": 51, "raman_active": false, "kinetic_energy": "O 91%", "motion": "stretches Bi–O"}, {"frequency_cm-1": 488, "symmetry": "Bg", "relative_intensity": null, "raman_active": true, "kinetic_energy": "O 94%", "motion": "stretches Bi–O"}, {"frequency_cm-1": 531, "symmetry": "Ag", "relative_intensity": null, "raman_active": true, "kinetic_energy": "O 96%", "motion": "stretches Bi–O"}, {"frequency_cm-1": 553, "symmetry": "Au (∥ b)", "relative_intensity": 22, "raman_active": false, "kinetic_energy": "O 94%", "motion": "stretches Bi–O"}]}, "ground_state": {"method": "r²SCAN", "program": "dft", "energy_above_hull_meV_per_atom": 0, "magnetic_order": "none"}, "notes_on_the_results": {"notes": ["The Born charges, as means over directions and each element's atoms, are 1.28 for Rb, 2.91 for Bi and −2.10 for O. A line's dipole needn't follow from the mean Born charges, since their principal values run from 1.80 to 4.99 for Bi and from −3.36 to −1.03 for O.", "The remaining notes are on the crystal's structure and ground state.", "Without spin–orbit coupling, a wide gap in r²SCAN of an oxide of Bi is typically within about 10% of the measured edge of absorption."]}, "run_times": {"this_property": ["r²SCAN DFPT Γ-point phonons, permittivity and Born charges with their ground state (8 atoms, 80 k-points, further k-points of its own for the field's response): 23 s on 16 vCPUs (AMD EPYC)."]}}